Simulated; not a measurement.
{"formula": "YVF5", "space_group": "C2/c", "property": "dielectric response", "method": {"name": "r²SCAN+U (U = 1 eV on V) finite displacements for the vibrations and the Born charges, by forces and Berry phases, and HSE06 perturbation theory for the electronic permittivity, at 0 K, in its magnetic order", "program": "dft", "known_error": "In our tests of this method on magnetic insulators in which HSE06 gave a value, most of them with a U, the electronic permittivity was typically 5% from the measured one (12 crystals, whose mean errors reached 10%), and the static one typically 7% (15, many measured at room temperature, whose mean errors reached 21%)."}, "notes": ["Perturbation theory here doesn't take r²SCAN with spin, so the electronic permittivity is HSE06's, on the same structure.", "The indices and the reflectance, at normal incidence, hold well below the gap and above the vibrations, and the polarisability is by Clausius and Mossotti's relation. A single permittivity is a mean over directions, and the single index and the reflectance follow from the mean electronic permittivity. The principal indices are listed lowest first, and the birefringence is their spread.", "Tensors have x along a and y in the plane of a and b, and a Born tensor is that of the atom at its site's listed position, with a row for each direction of the field. An element's sites are numbered in the structure's order.", "The listed frequencies are harmonic, at Γ and transverse, with each degenerate set given once. Stability away from Γ wasn't calculated.", "The remaining notes are on the crystal's structure and ground state.", "In our tests on five chlorides and bromides, the gap in r²SCAN with a U was up to 1.5 eV too narrow. We have tested no fluoride, whose gap may be several eV too narrow.", "r²SCAN+U can choose the wrong magnetic order, or give one to a crystal that really has none."], "caution": "The crystal's structure or ground state is in some doubt; see the notes after the results.", "structure": {"cell": {"a": 9.117, "b": 6.698, "c": 7.598, "beta": 114.3}, "sites": [["Y", "4e", 0, 0.45, 0.25], ["V", "4a", 0, 0, 0], ["F", "4e", 0, 0.1168, 0.25], ["F", "8f", 0.0082, 0.314, 0.9648], ["F", "8f", 0.245, 0.0271, 0.627]], "relaxed_in": "r²SCAN+U (U = 1 eV on V)", "starting_structure": "a calculated one from the Alexandria database"}, "values": {"static_permittivity": 5.94, "electronic_permittivity": 2.18, "ionic_permittivity": 3.76, "refractive_index": 1.48, "principal_refractive_indices": [1.462, 1.467, 1.497], "birefringence": 0.035, "reflectance_below_the_gap": 0.037, "electronic_polarisability_Å3_per_formula_unit": 7.11, "static_permittivity_tensor": [[5.12, 0, -1.05], [0, 5.6, 0], [-1.05, 0, 7.1]], "electronic_permittivity_tensor": [[2.23, 0, 0.03], [0, 2.14, 0], [0.03, 0, 2.17]], "born_charges_e": [{"site": "Y", "mean": 3.66, "tensor": [[3.86, 0, 0.1], [0, 3.46, 0], [0.12, 0, 3.66]]}, {"site": "V", "mean": 2.13, "tensor": [[2.18, -0.24, 0.14], [-0.24, 2.22, 0.34], [0.14, 0.27, 2.0]]}, {"site": "F1", "mean": -1.1, "tensor": [[-0.67, 0, 0.37], [0, -1.29, 0], [0.37, 0, -1.34]]}, {"site": "F2", "mean": -1.17, "tensor": [[-0.72, -0.12, 0.3], [-0.07, -1.53, 0.18], [0.29, 0.23, -1.24]]}, {"site": "F3", "mean": -1.18, "tensor": [[-1.96, -0.14, -0.6], [-0.09, -0.66, -0.01], [-0.6, -0.04, -0.92]]}], "infrared_active_frequencies_cm-1": [113, 117, 121, 147, 170, 184, 199, 204, 224, 236, 259, 273, 284, 311, 321, 380, 386, 434, 487, 508, 547], "permittivity_that_each_adds": [0.56, 0.05, 0.48, 0.42, 0.07, 0.01, 0.02, 0.26, 0.24, 0.05, 0.08, 0.0, 0.22, 0.01, 0.06, 0.2, 0.47, 0.0, 0.49, 0.08, 0.01], "other_optical_frequencies_cm-1": [48, 64, 85, 127, 154, 164, 178, 187, 220, 237, 266, 267, 372, 415, 434, 476, 546, 550], "highest_polar_longitudinal_frequency_cm-1": 635}, "ground_state": {"method": "r²SCAN+U", "program": "dft", "energy_above_hull_meV_per_atom": 69, "magnetic_order": "antiferromagnetic", "kind_of_order_is_decided_in_this_method": false}, "notes_on_the_results": {"notes": ["Of the 3.76 that the ions add to the mean permittivity, 0.56 comes from the vibration at 113 cm⁻¹ (kinetic energy 61% F, 25% Y and 15% V), 0.49 from that at 487 cm⁻¹ (79% F and 13% V) and 0.48 from that at 121 cm⁻¹ (79% F and 15% Y). The polar vibrations' mean frequency, weighted by what each adds and taken over inverse squares, is 173 cm⁻¹.", "The lowest optical vibration's kinetic energy is 99% F, and the highest one's 100% F.", "The structure's symmetry forbids piezoelectricity.", "For comparison, the crystal was relaxed again and calculated wholly in PBEsol, with a U of 2.4 eV on V. Its volume there is 0.9% smaller. Its gap on the k-mesh is then 2.74 eV. That gives a mean electronic permittivity of 2.41 and a static one of 6.32, with the lowest vibration at 52 cm⁻¹. That relaxation, and any run in PBEsol with phonons or Berry phases, count in this record's times, but not in its values.", "The remaining notes are on the crystal's structure and ground state.", "The magnetic order is undecided, since the lowest states are too close to rank with confidence.", "The gap depends on the order: in r²SCAN+U and on the same k-points, another state, with a net moment of 3.0 μB per formula unit, has a gap that is 0.31 eV narrower."]}, "run_times": {"this_property": ["r²SCAN+U finite-difference Γ-point phonons with their ground state (14 atoms, 75 k-points, spin-polarised): 5.0 min on 16 vCPUs (AMD EPYC).", "r²SCAN+U single point with Berry-phase polarisation, 22 runs (14 atoms, 100 k-points, spin-polarised): 10 to 40 s each on 16 vCPUs, summing to 8.3 min.", "HSE06 single point (14 atoms, 30 k-points, spin-polarised): 47 s on 16 vCPUs (Intel Xeon).", "HSE06 DFPT permittivity and Born charges with their ground state (14 atoms, 30 k-points, further k-points of its own for the field's response, spin-polarised): 8.7 min on 32 vCPUs (Intel Xeon).", "PBEsol+U single point (14 atoms, 48 k-points, spin-polarised): 11 s on 4 vCPUs (AMD EPYC).", "PBEsol+U single point (14 atoms, 192 k-points, spin-polarised): 15 s on 16 vCPUs (AMD EPYC).", "PBEsol+U relaxation (14 atoms, 48 k-points, spin-polarised, 5 steps): 13 s on 16 vCPUs (AMD EPYC).", "PBEsol+U single point with band energies, 2 runs (14 atoms, 192 k-points, spin-polarised): 14 s (bands at 37 k-points) and 24 s (bands at 169 k-points) on 16 vCPUs (AMD EPYC).", "PBEsol+U DFPT Γ-point phonons, permittivity and Born charges with their ground state (14 atoms, 75 k-points, further k-points of its own for the field's response, spin-polarised): 1.7 min on 16 vCPUs (Intel Xeon).", "Together these used 9.1 vCPU-hours."]}}